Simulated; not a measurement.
{"formula": "BaAuSb", "space_group": "I4_1md", "property": "optical response and colour of a metal", "method": {"name": "r²SCAN+rVV10", "program": "dft", "known_error": "In our tests on 21 metals, its reflectance near 633 nm missed the measured one by 4 percentage points in the median, but by 19 to 28 in copper, TiN and AuAl₂, and in an earlier test by 38 in VN."}, "notes": ["The spectrum is that of independent particles, without local fields or spin–orbit coupling. The free electrons' damping isn't calculated, but taken as 0.1 eV. The transitions between bands are smeared by 0.1 eV, and their lifetimes, which would smooth peaks and dips, are left out.", "A reflectance is a flat surface's at normal incidence, and the colour is that of its mirror reflection in daylight. They and ε are means over polarisations. The film is free-standing and has that mean ε, and the sunlight is AM1.5G. The sphere is far smaller than the wavelength, and a value for a range is a mean over photon energy.", "r²SCAN+rVV10 puts the filled d bands of Au too high, so any transitions from them begin too low, in a true metal by some tenths of an eV."], "caution": "Some of these results are doubtful; see the notes after them.", "values": {"unscreened_plasma_energy_of_free_electrons_eV": null, "polarisation_of_plasmon_and_onset": "none, as they are those of the mean ε", "lowest_plasmon_eV": null, "interband_onset_eV": null, "reflectance_percent": {"450 nm": 37, "550 nm": 48, "633 nm": 54, "650 nm": 54}, "permittivity_at_633_nm": {"ε1": 3.3, "ε2": 24}, "interband_ε2": {"0.5 eV": 4.2, "0.75 eV": 4.6, "1 eV": 6.0, "1.25 eV": 12, "1.5 eV": 14, "2 eV": 22, "3 eV": 10, "5 eV": 7.8}, "colour_CIELAB": {"L*": 74, "a*": 3, "b*": 12, "C*": 12}, "sunlight_absorbed_by_an_opaque_piece_percent": 56, "daylight_through_a_10_nm_film_percent": 31, "width_of_hyperbolic_range_eV": 0.0, "absorption_of_a_small_sphere_in_water_um2_per_um3": {"400 to 700 nm": 16, "700 to 1350 nm": 2.3}, "mean_interband_ε2_from_800_to_2500_nm": 8.1}, "structure": {"cell": {"a": 4.732, "c": 16.462}, "sites": [["Ba", "4a", 0, 0, 0], ["Au", "4a", 0, 0, 0.4159], ["Sb", "4a", 0, 0, 0.5832]], "relaxed_in": "r²SCAN+rVV10", "starting_structure": "a calculated one from the Alexandria database"}, "ground_state": {"method": "r²SCAN+rVV10", "program": "dft", "energy_above_hull_meV_per_atom": 47, "magnetic_order": "none"}, "notes_on_the_results": {"notes": ["In this method it is a semimetal, whose few free carriers depend on how the Fermi level is smeared. Their plasma energy comes out about 0.6 eV (0.6 across c and 0.8 along c), which is too rough to count as a value, and the plasmon gets none either.", "Up to 8 eV, the mean ε₂ of the transitions between bands has a local peak of 25 at 1.8 eV. It is already over 1 at 0.3 eV, the lowest energy that is looked at, so no onset is given.", "At 633 nm, by axis, ε is 7.3 + 20i across c and −4.7 + 33i along c. Depending on the polarisation, it reflects 49% across c and 64% along c, a contrast of 15 points.", "The absorption of a small sphere of it in water has no strong, clear peak between 0.5 and 5 eV, but rises to 58 μm² per μm³ by 5 eV. The sphere's plasmon needs ε₁ near −3.5 and a small ε₂.", "From 1.92 eV to 2.54 eV, ε₁ is negative for one polarisation and positive for another, and that is the widest of several such stretches. But to count as hyperbolic it has to be larger in size than ε₂ in both, and no such range is 0.05 eV wide. Within that stretch it comes nearest at 2.01 eV, where ε is 5.5 + 18i across c and −8.1 + 28i along c.", "The remaining notes are on the crystal's structure and ground state.", "The crystal lies 47 meV per atom above another structure of this formula, a measured one (COD 2200818) in space group P6_3/mmc.", "The ground state's bands, in r²SCAN+rVV10, touch or overlap only slightly, and that functional can close a real gap."]}, "run_times": {"this_property": ["r²SCAN+rVV10 single point with independent-particle optics (6 atoms, 400 k-points, 200-point k-mesh for the optics, 105 bands, k·p interpolation between the k-points): 74 s on 4 vCPUs (AMD EPYC)."]}}